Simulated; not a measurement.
{"formula": "Ca2ZrIr4Ga3", "space_group": "P-4m2", "property": "Bader charges", "method": {"name": "r²SCAN, with Bader's analysis of the density", "program": "our DFT code", "known_error": "In our tests on over 100 crystals, our DFT code's and VASP's mean charges of an element differed by 0.01 e in the median, and by about 0.3 e at most, in perchlorates, where our DFT code's match a calculation with all the electrons."}, "notes": ["Sites are numbered by element in the order of the structure's list, and are given only where an element's atoms differ by 0.05 e or more.", "A Bader charge is not an oxidation state: in a salt it's usually smaller, and in an alloy it also counts how the atoms share the space.", "Our own script averages the atoms' charges, and gives any maximum of the density on a bond between two like atoms of a non-metal or metalloid to those atoms.", "Electrons between the atoms, as in an electride, count as an atom's unless the density has a maximum there.", "The values leave out spin–orbit coupling."], "structure": {"cell": {"a": 4.176, "c": 10.912}, "sites": [["Ca", "2g", 0, 0.5, 0.276], ["Zr", "1a", 0, 0, 0], ["Ir", "1c", 0.5, 0.5, 0.5], ["Ir", "1d", 0, 0, 0.5], ["Ir", "2g", 0, 0.5, 0.8549], ["Ga", "1b", 0.5, 0.5, 0], ["Ga", "2g", 0, 0.5, 0.6234]], "relaxed_in": "r²SCAN", "starting_structure": "a calculated one from the Alexandria database"}, "values": {"mean_charges_e": {"Ca": 1.44, "Zr": 1.62, "Ir": -1.37, "Ga": 0.33}, "charges_of_unlike_sites_e": {"Ir1": -0.98, "Ir2": -0.99, "Ir3": -1.76, "Ga1": 0.26, "Ga2": 0.36}, "mean_basin_volumes_Å3": {"Ca": 13.5, "Zr": 14.4, "Ir": 26.1, "Ga": 14.8}}, "ground_state": {"method": "r²SCAN", "program": "our DFT code", "energy_above_hull_meV_per_atom": 59, "magnetic_order": "none"}, "run_times": {"this_property": ["Our DFT code, r²SCAN single point with Bader charges (10 atoms, 432 k-points): 41 s on 4 vCPUs (AMD EPYC)."]}}